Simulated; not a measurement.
{"formula": "Ge3Si13", "space_group": "P1", "property": "effective masses", "method": {"name": "r²SCAN without spin–orbit coupling or phonons, as the bare bands' conductivity masses, averaged over each edge's carriers at 300 K", "program": "The DFT code and BoltzTraP2 26.3.1", "known_error": "In our tests against HSE06 with spin–orbit coupling, r²SCAN's mean masses were 8% off for the electrons of 12 semiconductors and 13% off for the holes of nine, which were mostly too light."}, "notes": ["A carrier's mass is the harmonic mean over directions.", "The distance to the next band is the least at one k-point, among the states within 0.1 eV of the edge.", "Coordinates of k are in the reciprocal axes of the conventional cell."], "structure": {"cell": {"a": 6.714, "b": 10.254, "c": 10.255, "alpha": 81.78, "beta": 70.9, "gamma": 83.74}, "sites": [["Ge", "1a", 0, 0, 0], ["Ge", "1a", 0.0008, 0.3736, 0.8759], ["Ge", "1a", 0.3724, 0.6059, 0.046], ["Ge", "1a", 0.5001, 0.8155, 0.062], ["Ge", "1a", 0.8728, 0.6736, 0.3581], ["Ge", "1a", 0.8739, 0.5506, 0.7305], ["Si", "1a", 0.0004, 0.2499, 0.2506], ["Si", "1a", -0.0003, 0.8787, 0.3754], ["Si", "1a", 0.0002, 0.755, 0.7478], ["Si", "1a", 0.0025, 0.498, 0.4966], ["Si", "1a", 0.3723, 0.8614, 0.2995], ["Si", "1a", 0.3725, 0.7369, 0.6708], ["Si", "1a", 0.3736, 0.1109, 0.5464], ["Si", "1a", 0.3746, 0.2329, 0.1717], ["Si", "1a", 0.3747, 0.4839, 0.4215], ["Si", "1a", 0.378, 0.9884, 0.9176], ["Si", "1a", 0.3794, 0.3597, 0.7941], ["Si", "1a", 0.4931, 0.6882, 0.4384], ["Si", "1a", 0.4962, 0.5636, 0.8082], ["Si", "1a", 0.499, 0.0631, 0.3134], ["Si", "1a", 0.5004, 0.1896, 0.9363], ["Si", "1a", 0.5008, 0.3127, 0.5613], ["Si", "1a", 0.5001, 0.4338, 0.1894], ["Si", "1a", 0.5002, 0.9393, 0.6854], ["Si", "1a", 0.8718, 0.1713, 0.857], ["Si", "1a", 0.8725, 0.0487, 0.2369], ["Si", "1a", 0.8722, 0.4203, 0.1126], ["Si", "1a", 0.8739, 0.9249, 0.6084], ["Si", "1a", 0.8748, 0.2968, 0.4835], ["Si", "1a", 0.8776, 0.7947, 0.982], ["Si", "1a", 0.9948, 0.6234, 0.1228], ["Si", "1a", 0.9994, 0.1264, 0.6239]], "relaxed_in": "r²SCAN", "starting_structure": "a calculated one from the Open Quantum Materials Database"}, "values": {"electron_mass_mₑ": 0.28, "electron_masses_by_direction_mₑ": {"at 11° from [111]": 0.26, "at 21° from [1−10]": 0.28, "at 13° from [11−1]": 0.3}, "electron_density_of_states_mass_mₑ": 1.0, "effective_density_of_conduction_states_at_300_K_per_cm3": 2.5e+19, "conduction_bottom_at": "near k = (0.41, −0.17, 0.17)", "distance_to_the_next_conduction_band_eV": 0.16, "hole_mass_mₑ": 0.32, "hole_masses_by_direction_mₑ": {"at 22° from the normal to the bc plane": 0.3, "at 8° from [111]": 0.32, "at 13° from [1−11]": 0.34}, "hole_density_of_states_mass_mₑ": 0.98, "effective_density_of_valence_states_at_300_K_per_cm3": 2.4e+19, "valence_top_at": "Γ", "distance_to_the_next_valence_band_eV": 0.0}, "ground_state": {"method": "r²SCAN", "program": "dft", "energy_above_hull_meV_per_atom": 5, "magnetic_order": "none"}, "notes_on_the_results": {"notes": ["Two bands meet at the valence top.", "The remaining notes are on the crystal's structure and ground state.", "At its size, the gap in r²SCAN is typically 20 to 40% too narrow, by our tests, and can be under half the real one."]}, "run_times": {"this_property": ["r²SCAN single point with band energies, 7 runs (32 atoms, 40 k-points): from 19 s (bands at 1 k-point) to 2.0 min (bands at 320 k-points) on 16 vCPUs (AMD EPYC), summing to 8.8 min.", "BoltzTraP2, band interpolation and Boltzmann transport (32 atoms, 6 bands, 575 irreducible k-points): 30 s on 4 vCPUs (AMD EPYC).", "Together these used 2.4 vCPU-hours."]}}